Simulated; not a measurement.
{"formula": "Sr6ZnIn5", "space_group": "Cmmm", "property": "Bader charges", "method": {"name": "r²SCAN, with Bader's analysis of the density", "program": "our DFT code", "known_error": "In our tests on over 100 crystals, our DFT code's and VASP's mean charges of an element differed by 0.01 e in the median, and by about 0.3 e at most, in perchlorates, where our DFT code's match a calculation with all the electrons."}, "notes": ["Sites are numbered by element in the order of the structure's list, and are given only where an element's atoms differ by 0.05 e or more.", "A Bader charge is not an oxidation state: in a salt it's usually smaller, and in an alloy it also counts how the atoms share the space.", "Our own script averages the atoms' charges, and gives any maximum of the density on a bond between two like atoms of a non-metal or metalloid to those atoms.", "Electrons between the atoms, as in an electride, count as an atom's unless the density has a maximum there."], "values": {"mean_charges_e": {"Sr": 1.27, "Zn": -1.07, "In": -1.31}, "charges_of_unlike_sites_e": {"In1": -1.41, "In2": -1.34, "In3": -1.24}, "mean_basin_volumes_Å3": {"Sr": 22.0, "Zn": 37.2, "In": 44.9}}, "structure": {"cell": {"a": 5.701, "b": 17.107, "c": 8.074}, "sites": [["Sr", "4k", 0, 0, 0.2441], ["Sr", "8n", 0, 0.3363, 0.2474], ["Zn", "2b", 0.5, 0, 0], ["In", "2c", 0.5, 0, 0.5], ["In", "4i", 0, 0.1694, 0], ["In", "4j", 0, 0.1682, 0.5]], "relaxed_in": "r²SCAN", "starting_structure": "a calculated one from the Alexandria database"}, "ground_state": {"method": "r²SCAN", "program": "our DFT code", "energy_above_hull_meV_per_atom": 29, "magnetic_order": "none"}, "run_times": {"this_property": ["Our DFT code, r²SCAN single point with Bader charges (12 atoms, 216 k-points): 13 s on 16 vCPUs (AMD EPYC)."]}}